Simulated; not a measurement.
{"formula": "Ti5Cu2Ga5", "space_group": "C2/m", "property": "magnetic ground state among collinear orders", "method": {"name": "r²SCAN", "program": "dft", "known_error": "On metals with no moment on V to Ni or in an f shell in our tests, it told rightly whether a magnet has a net moment or is an antiferromagnet in 4 of 7, gave moments to 7 of 18 that have no magnetic order, and made weak magnets' moments several times too large. Its competing phases and elements may have used any of our builds. Put on one zero, their energies agreed within 0.13 meV per atom in nine of ten, but about one magnetic run in fifty ended in another state."}, "notes": ["The moments are spins alone, and a site's is that within a sphere whose radius is about 0.4 of its atom's shortest bond.", "A label such as Ti1 counts that element's sites, in the structure's order.", "r²SCAN can give a metal moments that are too large, or that the real one lacks, and can choose the wrong order."], "caution": "Some of these results are doubtful; see the notes after them.", "structure": {"cell": {"a": 13.406, "b": 4.099, "c": 8.371, "beta": 127.55}, "sites": [["Ti", "2a", 0, 0, 0], ["Ti", "4i", 0.0978, 0, 0.7831], ["Ti", "4i", 0.1726, 0, 0.5185], ["Cu", "4i", 0.3483, 0, 0.9488], ["Ga", "2d", 0, 0.5, 0.5], ["Ga", "4i", 0.2589, 0, 0.2086], ["Ga", "4i", 0.4356, 0, 0.7403]], "relaxed_in": "r²SCAN", "starting_structure": "a calculated one from the Alexandria database"}, "values": {"magnetic_order": "antiferromagnetic", "kind_of_order_is_decided_in_this_method": true, "net_moment_μB_per_formula_unit": 0.0, "site_moments_μB": {"Ti1": [0.36, -0.36], "Ti2": [0.57, -0.57], "Ti3": [0.14, -0.14]}, "list_of_orders": [{"order": "spins opposed in half of the Ti3–Ti3 pairs at 3.05 Å, none of the Ti2–Ti2 pairs at 3.74 Å and half at 4.01 Å", "energy_meV_per_magnetic_atom": -9.3}, {"order": "spins opposed in all of the Ti2–Ti2 pairs at 3.74 Å and half at 4.01 Å", "energy_meV_per_magnetic_atom": -8.2}, {"order": "parallel spins", "energy_meV_per_magnetic_atom": 0}]}, "ground_state": {"method": "r²SCAN", "program": "dft", "energy_above_hull_meV_per_atom": 46}, "notes_on_the_results": {"notes": ["By their coarse meshes of k-points, the list's energies can be several meV off.", "Spins are parallel out to 3.77 Å, and opposed in half of the Ti2–Ti2 pairs at 4.00 Å and in all of the Ti1–Ti1 pairs at 4.10 Å. The spins form alternating (110) layers, 3.8 Å apart.", "This is the lowest state found from 30 collinear starts. The list's distances and energies, per magnetic atom, are from rougher runs with fewer k-points, on the structure relaxed from parallel spins. The order that ends lowest has none of Ti2–Ti2 at 3.74 Å and half at 4.01 Å opposed. With the two compared states relaxed and with the full k-points, this state lies 10.2 meV per magnetic atom below parallel spins. The list leaves out further states, from +0.6 up. The atoms that count as magnetic here are 3/5 of the Ti."]}}